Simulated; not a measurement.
{"formula": "Lu3AlO6", "space_group": "Cmc2_1", "property": "point defect", "of": {"defect": "Al vacancy"}, "method": {"name": "r²SCAN supercell at one k-point, searched from several starting structures in PBEsol, corrected for its size, and set against HSE06's band edges", "program": "VASP 6.6.1, with our DFT code for the band edges and the permittivity, and pydefect 0.10.1 for the correction"}, "notes": ["Charges from +3 to −3 were calculated, in a supercell of 80 atoms whose images lie 10.1 Å apart. There, at one mean-value k-point, away from Γ, VASP relaxed 51 defect structures with PBEsol, and then, with r²SCAN, the best at each charge that the defect held. A relaxation stops, often at its first step in the second functional, once it is predicted to gain under 4 meV more in the first or 8 meV in the second, and that gain is counted. One that runs out of steps may have up to 50 meV left. The size correction (after Kumagai and Oba) uses a static permittivity of 12.8 to 13.6 by axis.", "Only the nearest neighbours are listed, so longer bonds may be left out.", "The remaining notes are on the crystal's structure and ground state.", "The gap in r²SCAN is typically 20 to 30% too narrow, by our tests."], "caution": "Some of these results are doubtful; see the notes after them.", "values": {"stable_charges": null, "transition_levels": null, "formation_energy_with_fermi_level_at_valence_band_top_eV": null, "formation_energy_with_fermi_level_in_mid_gap_eV": null}, "structure": {"cell": {"a": 8.642, "b": 10.806, "c": 5.269}, "sites": [["Lu", "4a", 0, 0.1023, 0], ["Lu", "8b", 0.192, 0.3947, 0.0486], ["Al", "4a", 0, 0.3049, 0.5818], ["O", "4a", 0, 0.2852, 0.2499], ["O", "4a", 0, 0.4572, 0.7091], ["O", "8b", 0.1553, 0.2367, 0.7508], ["O", "8b", 0.1609, 0.0178, 0.2749]], "relaxed_in": "r²SCAN", "starting_structure": "a calculated one from the Materials Project"}, "ground_state": {"method": "r²SCAN", "program": "our DFT code", "energy_above_hull_meV_per_atom": 30, "magnetic_order": "none"}, "notes_on_the_results": {"notes": ["The band edges are HSE06's, by our DFT code, 5.8 eV apart. Aligned by the mean electrostatic potential, HSE06's valence-band top lies 0.89 eV below r²SCAN's, and its conduction-band bottom 0.22 eV above r²SCAN's, whose gap is 4.67 eV with the supercell's settings. Unless it is said below, a deep level stays put while those edges move, so its depth changes by that edge's shift.", "The defect's levels aren't settled, since at a charge of −1 a run didn't finish or didn't settle.", "The study goes on without counting those runs of the defect, so none of the numbers below is settled. r²SCAN also puts Lu's 4f levels so high that they would take a hole that belongs elsewhere. As the Fermi level rises through the gap, the defect's charge goes from +3 to +2, then +1, then −2, then −3. (+3/+2) lies 0.26 eV above the valence-band top and 5.53 eV below the conduction-band bottom. (+2/+1) lies 0.88 eV above the valence-band top and 4.91 eV below the conduction-band bottom. (+1/−2) isn't settled: at a charge of −1, a state that holds its hole may be missing. The charge of +1 may not be stable at all, since the state at a charge of −1 may lie lower. (−2/−3) lies 2.11 eV above the valence-band top and 3.69 eV below the conduction-band bottom: its hole traps itself on a single O (one with 4 Lu neighbours). That comes from the closed shell's own orbital, counted from the band edge, which avoids the self-interaction that spreads such a carrier. This level moves with that edge, so HSE06's shift is no part of its depth.", "At a charge of −3, its 4 nearest O (at first 1.77 Å away) move about 0.35 Å outwards. At a charge of +1, one O atom nearby moves 1.5 Å, into the empty site, and then has 2 O at 1.47 Å. At a charge of +2, with one unpaired electron and 60% of the atoms' spin on one O, one O atom nearby moves 1.7 Å, into the empty site, and then has 2 O at 1.45 Å. At a charge of +3, one O atom nearby moves 1.7 Å, into the empty site, and then has 2 O at 1.44 Å, while one other O atom moves 1.4 Å towards the site, and 4 atoms have between them formed 3 O–O bonds of 1.44 to 1.47 Å. At a charge of −2 the defect has the trapped hole. 75% of its orbital is on one O, with 7% on another O nearby. The first O's 4 bonds to Lu, of 2.34 Å, lengthen by between 0.08 and 0.12 Å. The O moves 0.18 Å relative to those neighbours.", "Formation energy, not settled: 1.03 eV with the Fermi level in mid-gap (2.14 eV at the valence-band top and −7.65 eV at the conduction-band bottom), under the conditions of growth that favour the defect most, with a chemical potential, counted from the element at 0 K, of −6.79 eV for Al, in equilibrium with O₂ gas at 1000 K and 1 bar, solid Lu₂O₃ from the Materials Project and solid Lu₃Al₅O₁₂ from the Materials Project. Under the conditions that favour it least, it costs 6.64 eV more. Where the energy is below zero, the defect would form until it had moved the Fermi level. These energies put the crystal 30 meV per atom above its competing phases of other formulas, which is within the functional's error, so it is taken as level with them, which narrows the chemical potentials' range or fixes them.", "At a charge of −2 the defect can capture an electron from the conduction-band bottom, which frees 3.69 eV. Its luminescence isn't settled, since its levels aren't, so these numbers are only for information. The atoms then move, by 2.9 amu^½ Å in mass-weighted distance, and give 1.16 eV to phonons, so the emission peaks at 2.53 eV. Of that relaxation, 0.39 eV is the correction for the cell's size, mostly for the ions' polarisation beyond it. The motion and its forces are only those within the cell. By the forces that set off that motion, the phonons' mean energy is 49 meV, and so the Huang–Rhys factor is 24. That makes the band 0.56 eV wide at half its height in the cold, and 0.65 eV at 300 K. The two states' parabolas cross 1.4 eV up, which is the classical barrier to capture without light. Any error in HSE06's gap passes into these energies.", "At a charge of −1 at least one starting structure didn't settle, or rearranged the whole cell, and is left out. At a charge of −1 or above, the vacancy's holes can bond the anions around it in many ways. So further starting structures brought those anions together, or moved one towards the empty site. The most promising new structures, if any, were also relaxed in r²SCAN, and count where it finds them clearly lower. A still lower one isn't ruled out. That near the valence-band top, and at so high a charge, (+3/+2) may not lie in the gap at all, given the error of the correction for the cell's size.", "These further numbers aren't settled. A state at a charge of −1 isn't counted, since this method can't put a further, loosely held hole on the same footing as the trapped first one. If it is counted, then by r²SCAN's own states, at +3, +2, +1, 0, −1, −2 and −3, without the trapped one, (+1/−1) lies 1.42 eV above the valence-band top, and (−1/−2) lies 1.74 eV above the valence-band top."], "on_the_method": {"known_error": "This sort of defect wasn't checked systematically, but donors' levels deeper than 0.1 eV were 0.4 eV from measured ones on average, and anion vacancies' 0.6 eV; formation energies were 0.5 eV off for Schottky and Frenkel pairs, nearly all in halides, and a like calculation of neutral oxygen vacancies was 0.8 eV off."}}, "run_times": {"this_property": ["Our DFT code, r²SCAN single point (20 atoms, 48 k-points): 12 s on 4 vCPUs (AMD EPYC).", "Our DFT code, HSE06 single point with band energies (20 atoms, 36 k-points, bands at 1 k-point): 77 s on 16 vCPUs (AMD EPYC).", "Our DFT code, r²SCAN single point with band energies (20 atoms, 90 k-points, bands at 4 k-points): 28 s on 4 vCPUs (AMD EPYC).", "Our DFT code, r²SCAN DFPT Γ-point phonons, permittivity and Born charges with their ground state (20 atoms, 48 k-points, further k-points of its own for the field's response): 64 s on 16 vCPUs (AMD EPYC).", "pydefect, finite-size charge corrections, 64 runs: 2 to 4 s each on 4 vCPUs, summing to 2.8 min.", "Its runs, timed or not, include those on the perfect crystal, and any on an element, but not those behind its hull of competing phases."]}}